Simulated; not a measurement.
{"formula": "In3AlP4", "space_group": "P-43m", "property": "self-trapping of a carrier as a small polaron", "of": {"carrier": "electron"}, "method": {"name": "r²SCAN supercell at one k-point, searched from several distortions in PBEsol, with the carrier's self-interaction avoided by taking its energy from an orbital of the distorted, neutral cell and its forces from a run with a twentieth of it", "program": "VASP 6.6.1, with our DFT code for the permittivities", "known_error": "In 34 cases in oxides and halides, of which only three were free holes, it agreed with measurement on whether a carrier traps itself."}, "notes": ["A starting distortion around a single atom was calculated for In, and for no other element.", "The remaining notes are on the crystal's structure and ground state.", "The gap in r²SCAN is typically 20 to 30% too narrow, by our tests."], "values": {"trapping_energy_eV": 0.0}, "structure": {"cell": {"a": 5.793}, "sites": [["In", "3c", 0, 0.5, 0.5], ["Al", "1a", 0, 0, 0], ["P", "4e", 0.2386, 0.2386, 0.2386]], "relaxed_in": "r²SCAN", "starting_structure": "a calculated one from the Alexandria database"}, "ground_state": {"method": "r²SCAN", "program": "our DFT code", "energy_above_hull_meV_per_atom": 9, "magnetic_order": "none"}, "notes_on_the_results": {"notes": ["The supercell has 48 atoms, and its images lie 10.0 Å apart. In that cell, at one mean-value k-point, away from Γ, VASP relaxed two starting distortions with PBEsol, in which none bound the electron, and then the likeliest of them with r²SCAN. In r²SCAN, at that k-point, the undistorted cell's lowest empty orbital is 75% on In, 17% on P and 8% on Al, counting only what lies within spheres about the atoms, which would miss much of it if it is s-like.", "No self-trapped electron was found. From the likeliest starting structure it spread too far to count as localised in both functionals, even when the forces that it exerts on the atoms were artificially increased. So the trapping energy is given as 0. A large polaron, wider than the cell, isn't ruled out."]}, "run_times": {"this_property": ["Our DFT code, r²SCAN single point (8 atoms, 54 k-points): 5 s on 4 vCPUs (AMD EPYC).", "Our DFT code, r²SCAN DFPT Γ-point phonons, permittivity and Born charges with their ground state (8 atoms, 5×5×5 k-mesh, further k-points of its own for the field's response): 20 s on 16 vCPUs (AMD EPYC)."]}}